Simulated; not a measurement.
{"formula": "Ba4Sb2O", "space_group": "I4mm", "property": "piezoelectric response", "method": {"name": "r²SCAN+rVV10, from the Berry phases and stresses of strained cells, the Born charges and the vibrations at Γ, at 0 K, with the response to a field in r²SCAN", "program": "dft", "known_error": "In our tests of r²SCAN on three crystals like wurtzite, d₃₃ was 2 to 20% from the measured one, and a soft crystal's coefficients, or those whose electrons' and atoms' parts largely cancel, can be much further off."}, "notes": ["The coefficients are the independent ones of one domain, in Voigt's notation, with x along a and y in the plane of a and b. e is for a held strain, and d for a free crystal. Both change sign in the inverted crystal.", "The values leave out spin–orbit coupling.", "The remaining notes are on the crystal's structure and ground state.", "Without spin–orbit coupling, a narrow gap in r²SCAN+rVV10 of a compound of Sb, Te, Hg or Tl can be too wide as well as too narrow.", "With spin–orbit coupling a gap in r²SCAN+rVV10 is usually too narrow, so it needn't be nearer the real one than the gap without."], "structure": {"cell": {"a": 5.221, "c": 18.496}, "sites": [["Ba", "2a", 0, 0, 0], ["Ba", "2a", 0, 0, 0.3454], ["Ba", "4b", 0, 0.5, 0.1652], ["Sb", "2a", 0, 0, 0.5298], ["Sb", "2a", 0, 0, 0.8033], ["O", "2a", 0, 0, 0.1463]], "relaxed_in": "r²SCAN+rVV10", "starting_structure": "a guess, made by putting other elements into another crystal's structure, and relaxing or resizing it with learned potentials"}, "values": {"largest_longitudinal_e_C_per_m2": 0.74, "largest_longitudinal_d_pC_per_N": 17.0, "largest_shear_d_pC_per_N": 15.6, "size_of_hydrostatic_d_pC_per_N": 7.2, "largest_longitudinal_g_mV_m_per_N": 97.1, "largest_thickness_coupling_k2_percent": 5.7, "largest_shear_thickness_coupling_k2_percent": 2.6, "largest_clamped_film_e31f_C_per_m2": 0.37, "largest_harvesting_figure_GPa": 0.8, "e_C_per_m2": {"e15": 0.14, "e31": -0.07, "e33": 0.74}, "d_pC_per_N": {"d15": 7.8, "d31": -4.9, "d33": 17.0}, "elastic_constants_GPa": {"C11": 71.0, "C12": 22.9, "C13": 22.7, "C33": 56.7, "C44": 18.4, "C66": 26.8}}, "ground_state": {"method": "r²SCAN+rVV10", "program": "dft", "energy_above_hull_meV_per_atom": 0, "magnetic_order": "none"}, "notes_on_the_results": {"notes": ["The longitudinal e is largest in size along c, at +0.74 C/m². Of that, −0.15 comes from the electrons with the atoms held, and +0.89 from the atoms' shifts.", "A plate's most nearly longitudinal thickness vibration has a coupling k² of up to 5.7%, with the plate's normal along c. Along it, the static permittivity with the cell held is 18.3, and the stiffness against stretching is 57 GPa. A shear thickness vibration's k² is up to 2.6%, with the normal along (x, y, z) = (0.44, 0.44, 0.78). Its motion is along (x, y, z) = (−0.52, −0.52, 0.68), with an e of 0.32 C/m² in size and a stiffness at zero field of 20.9 GPa. The static permittivity along that normal is 20.5.", "In a film that its substrate holds in the plane, the transverse coefficient e₃₁,f, which is the charge on its faces for a stretch in the plane, is up to 0.37 C/m² in size, with the film's normal along c. With that normal, e₃₁,f is −0.37 C/m² for any stretch in the plane. Of the −0.37, +0.13 comes from the electrons with the atoms held, and −0.50 from the atoms' shifts. The harvesting figure e₃₁,f²/ε is up to 0.80 GPa, with the normal along c, where the film's relative permittivity is 19.4.", "In size, the largest longitudinal d is 17.0 pC/N, along c. The largest voltage coefficient g of a plate with electrodes on its faces, which is d over the free crystal's permittivity, both along its normal, is 97.1 mV m/N, along c. The largest shear coefficient of any cut is 15.6 pC/N in size, with the field along any direction 41° from c, and the shear in a plane that contains the field. The hydrostatic coefficient, which is the polarisation that an equal pressure on all sides gives, is 7.2 pC/N in size. For a field along the polar axis, in whichever sense gives the larger result, the least of the three principal strain coefficients is −4.9 pC/N."]}, "run_times": {"this_property": ["r²SCAN+rVV10 finite-difference Γ-point phonons with their ground state (7 atoms, 100 k-points): 71 s on 16 vCPUs (Intel Xeon).", "r²SCAN DFPT permittivity and Born charges with their ground state (7 atoms, 100 k-points, 600-point k-mesh for the density and further k-points of its own for the field's response): 41 s on 16 vCPUs (AMD EPYC).", "r²SCAN+rVV10 single point with Berry-phase polarisation, 5 runs (7 atoms, 9×9×9 k-mesh): 14 to 43 s each on 16 vCPUs, summing to 2.3 min.", "Together these used 66 vCPU-minutes."]}}